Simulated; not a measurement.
{"material": "amorphous SiO₂/largely crystalline HfO₂ with an oxide layer of 75% Pm and 25% Pb", "family": "dipole layers between amorphous silica and largely crystalline hafnia", "design": {"dopant": "Pm", "codopant": "Pb", "share": 25}, "added_cations_1e14_per_cm2": {"Pb": 1.81, "Pm": 5.44}, "method": "Learned potentials made this structure. NEP89 quenched the two films, and PET-MAD relaxed them, and then, with every mass set to 25 u, melted the middle of the stack at 5000 K, held it at 3200 K for 4.5 ps, cooled it to 1400 K in 9 ps and then to 100 K, and relaxed it. r²SCAN in our DFT code at 500 eV (PAW, Γ point, dipole correction) then relaxed it for up to 12 steps, towards 0.12 eV/Å. Atoms tagged 0 stayed where the potentials put them, and those tagged 2 moved as one body. The undoped stacks' and crystalline oxides' values were calculated beforehand in our DFT code, with the same PAW files. A threshold shift is the vacuum step of a blank, which is the same stack with a layer of HfO₂, less this stack's. The learned potential is poor for open 4f shells, so it melted La in place of Pm, and only the DFT relaxation tells the two apart. There Pm is trivalent, with its 4f electrons held in the core, so their levels are left out of the gap.", "check_against_measurements": "This method missed its check: for six elements, differences between mean shifts were 0.32 V off, where 0.25 was allowed and predicting no change gives 0.44. That supports a large change's direction, and not its size. The other quantities are unchecked. No measured shift was compared for Pb. No measured shift was compared for Pm.", "limits": "There is no silicon channel, gate metal or fixed charge, and the layer was put at the interface by hand. The potentials have no explicit long-range electrostatics. PET-MAD's energies favour large dipoles more than r²SCAN's do, so it probably exaggerates differences between layers. The slab's free faces can set its gap. The melt's height is fixed by an assumed volume for each oxide, which the added thickness mostly repeats.", "note": "This is one small glass. Its step scatters from glass to glass by 0.6 to 1.2 V, depending on the layer, so only the mean of many is a prediction. A state's shares are as our DFT code divides it among the atoms, and another division would give other shares.", "caution": "Some of these results are doubtful; see the notes after them.", "zero_of_the_shifts": "The blank only adds HfO₂ to HfO₂, which should shift nothing, yet its vacuum step lies 0.26 ± 0.05 V from that of the stack with no layer, for an unknown cause. So the zero of these shifts is unsure by about that much, and those from the blank were mostly more negative than the measured ones.", "threshold_shift_of_all_cells_V": {"mean": -0.621, "standard_error": 0.069, "cells": 128, "mean_from_the_stack_with_no_layer": -0.356}, "r2SCAN": {"vacuum_step_hafnia_less_silica_eV": -1.511, "slab_gap_eV": 4.161, "highest_filled_state_shares": {"O": 0.95, "Si": 0.04, "Hf": 0.0, "Pm": 0.01, "Pb": 0.0}, "lowest_empty_state_shares": {"O": 0.4, "Si": 0.0, "Hf": 0.6, "Pm": 0.0, "Pb": 0.0}, "threshold_shift_V": 0.216, "largest_force_left_eV_per_angstrom": 0.583, "dopants": {"Pb": {"effective_coordination_number": 2.96, "oxygen_bond_angstrom": 2.301, "share_of_its_oxygens_on_Si": 0.83, "share_of_its_oxygens_on_Hf": 0.17}, "Pm": {"effective_coordination_number": 5.63, "oxygen_bond_angstrom": 2.376, "share_of_its_oxygens_on_Si": 0.61, "share_of_its_oxygens_on_Hf": 0.46}}, "Si_O_Si_bridges": 38, "oxygens_on_one_Si": 19, "O_O_bonds": 0}, "structure_from_the_learned_potentials": {"cell_angstrom": [10.5, 10.5, 30.0], "elements": "O O Si O O O O Si O O O Si O O O Si O Si Si O O O O O O O Si O Si Si O O O Si O O Si O Si O Si O O O O Si O O Si O Si O O O O Si O O Si O O Si Si O O Si Si O Si Si O O O O Hf O O O O O O O O O Hf Hf O Hf Hf O O Hf O Hf O O O Hf O Hf Hf O O O O O O Hf Hf O O O Hf Hf O O Hf O Hf O O Hf O O O Hf O O O O Hf Hf O Hf O O O Hf O O O O Hf Hf Pm Pm Pm Pm Pm O O O O Pm O Pb O O O O O O Pb", "tags": "1000100110000110010010110010011010101111100110011111001110000100111100112212111222122212111221121121212122212211121212112222122111122211211121211111111111111111111", "positions_angstrom": [[3.907, 8.874, 10.439], [10.329, 9.98, 5.713], [3.38, 1.358, 6.416], [6.757, 5.049, 8.61], [0.909, 9.943, 10.202], [6.169, 8.656, 5.913], [4.841, 9.188, 8.095], [1.488, 5.513, 10.93], [6.021, 4.765, 11.328], [3.032, 5.545, 5.488], [8.821, 7.913, 5.789], [7.364, 7.682, 6.456], [7.902, 3.769, 6.641], [6.462, 9.153, 10.154], [2.821, 1.681, 10.38], [0.332, 0.782, 6.531], [10.494, 8.426, 7.821], [4.096, 2.06, 9.436], [10.331, 9.633, 8.91], [9.469, 2.91, 8.637], [7.211, 0.181, 15.519], [4.723, 3.605, 9.237], [4.663, 6.321, 9.757], [5.124, 0.82, 9.85], [10.488, 4.592, 6.933], [1.016, 7.548, 5.522], [10.082, 3.289, 10.057], [3.54, 8.05, 6.15], [9.413, 3.357, 7.076], [3.7, 7.26, 10.714], [0.343, 2.02, 10.634], [0.295, 0.471, 8.135], [0.828, 2.61, 14.064], [10.304, 8.426, 6.191], [9.102, 3.921, 11.073], [1.853, 0.997, 6.096], [7.565, 4.37, 15.5], [5.427, 2.096, 15.073], [2.096, 1.78, 13.573], [6.183, 1.844, 17.456], [1.466, 0.874, 10.832], [9.912, 2.078, 6.209], [6.963, 6.157, 6.153], [8.119, 7.185, 10.592], [0.815, 4.609, 9.511], [3.625, 4.202, 6.254], [1.872, 6.428, 7.653], [2.531, 0.912, 14.971], [7.74, 8.334, 9.586], [1.685, 0.628, 12.441], [5.578, 4.938, 9.793], [8.008, 2.737, 15.645], [3.558, 1.579, 8.023], [3.666, 2.724, 5.564], [2.156, 8.809, 15.089], [5.056, 9.683, 9.615], [0.254, 5.996, 11.818], [4.324, 0.111, 5.949], [2.386, 6.914, 6.17], [5.187, 4.408, 6.622], [7.48, 7.823, 8.056], [9.328, 6.887, 15.782], [4.714, 9.126, 6.494], [2.556, 3.998, 7.478], [4.48, 9.813, 13.954], [6.739, 1.648, 15.916], [3.279, 9.924, 15.048], [2.572, 4.598, 11.611], [6.7, 4.818, 6.999], [1.29, 4.928, 7.889], [3.488, 2.494, 13.164], [8.873, 9.527, 9.523], [6.462, 5.697, 24.448], [1.211, 8.451, 22.687], [4.65, 0.412, 20.328], [1.203, 5.724, 22.496], [2.96, 6.495, 17.229], [3.219, 1.251, 19.2], [8.852, 5.307, 15.876], [4.715, 8.453, 22.675], [4.714, 0.478, 22.49], [6.462, 0.447, 24.443], [6.494, 4.462, 16.721], [2.959, 5.699, 24.442], [9.964, 9.571, 22.985], [8.21, 1.734, 24.08], [2.954, 4.536, 20.918], [8.21, 6.983, 24.077], [1.236, 0.396, 20.199], [8.522, 7.379, 19.385], [0.398, 3.328, 16.988], [4.711, 1.736, 24.074], [4.71, 3.202, 22.685], [6.612, 8.387, 19.176], [6.55, 4.375, 20.797], [9.961, 8.136, 24.512], [3.289, 6.915, 19.978], [8.13, 0.538, 20.285], [6.459, 8.139, 24.499], [4.646, 5.522, 20.391], [4.711, 6.988, 24.069], [8.295, 4.592, 18.782], [6.459, 2.888, 24.509], [8.568, 2.132, 19.125], [1.207, 3.199, 22.684], [9.958, 5.694, 24.448], [8.217, 8.448, 22.687], [9.855, 8.433, 18.288], [9.956, 4.318, 22.977], [9.958, 2.886, 24.505], [6.26, 6.874, 20.423], [9.997, 4.831, 20.76], [8.107, 5.746, 20.414], [2.958, 4.319, 22.977], [9.917, 10.109, 20.797], [2.965, 8.138, 24.498], [1.596, 5.164, 16.542], [9.965, 0.446, 24.456], [10.173, 3.54, 18.926], [2.899, 9.82, 20.858], [2.959, 2.887, 24.504], [2.964, 9.571, 22.974], [8.217, 0.472, 22.499], [4.712, 5.723, 22.492], [0.703, 7.588, 19.505], [1.21, 1.735, 24.076], [2.966, 0.447, 24.441], [1.164, 4.952, 18.688], [4.95, 4.421, 18.716], [6.565, 9.724, 20.861], [6.724, 3.264, 18.864], [6.461, 4.32, 22.979], [8.208, 3.195, 22.685], [1.208, 6.985, 24.076], [0.653, 2.218, 19.957], [1.772, 5.676, 14.657], [8.209, 5.722, 22.496], [1.47, 5.953, 20.356], [6.226, 1.718, 20.145], [5.676, 7.38, 17.639], [1.207, 0.476, 22.496], [9.515, 7.214, 14.216], [6.468, 9.571, 22.974], [4.783, 5.653, 16.832], [3.756, 1.973, 17.025], [8.35, 5.677, 12.225], [1.341, 7.444, 13.44], [4.287, 4.905, 13.219], [6.143, 8.606, 15.582], [8.142, 9.764, 18.705], [4.062, 9.963, 16.484], [3.368, 4.131, 16.319], [2.148, 6.88, 10.304], [2.903, 8.541, 18.235], [4.951, 9.535, 18.952], [10.234, 1.623, 15.706], [5.091, 6.488, 15.089], [0.15, 6.987, 16.79], [3.788, 7.008, 12.309], [8.405, 7.985, 16.576], [7.023, 4.666, 14.034], [0.794, 9.955, 18.4], [5.353, 1.184, 13.011]]}, "structure_after_r2SCAN": {"cell_angstrom": [10.5, 10.5, 30.0], "elements": "O O Si O O O O Si O O O Si O O O Si O Si Si O O O O O O O Si O Si Si O O O Si O O Si O Si O Si O O O O Si O O Si O Si O O O O Si O O Si O O Si Si O O Si Si O Si Si O O O O Hf O O O O O O O O O Hf Hf O Hf Hf O O Hf O Hf O O O Hf O Hf Hf O O O O O O Hf Hf O O O Hf Hf O O Hf O Hf O O Hf O O O Hf O O O O Hf Hf O Hf O O O Hf O O O O Hf Hf Pm Pm Pm Pm Pm O O O O Pm O Pb O O O O O O Pb", "tags": "1000100110000110010010110010011010101111100110011111001110000100111100112212111222122212111221121121212122212211121212112222122111122211211121211111111111111111111", "positions_angstrom": [[3.888, 8.835, 10.418], [10.329, 9.98, 5.713], [3.38, 1.358, 6.416], [6.757, 5.049, 8.61], [0.906, 9.948, 10.2], [6.169, 8.656, 5.913], [4.841, 9.188, 8.095], [1.563, 5.439, 10.864], [6.058, 4.761, 11.331], [3.032, 5.545, 5.488], [8.821, 7.913, 5.789], [7.364, 7.682, 6.456], [7.902, 3.769, 6.641], [6.456, 9.22, 10.131], [2.675, 1.826, 10.246], [0.332, 0.782, 6.531], [10.494, 8.426, 7.821], [4.048, 2.096, 9.438], [10.331, 9.633, 8.91], [9.469, 2.91, 8.637], [7.871, -0.277, 15.222], [4.723, 3.605, 9.237], [4.71, 6.317, 9.737], [5.008, 0.815, 9.917], [10.488, 4.592, 6.933], [1.016, 7.548, 5.522], [10.081, 3.247, 10.06], [3.54, 8.05, 6.15], [9.413, 3.357, 7.076], [3.695, 7.224, 10.661], [0.253, 1.963, 10.737], [0.295, 0.471, 8.135], [1.594, 2.592, 14.024], [10.304, 8.426, 6.191], [9.1, 3.968, 11.004], [1.853, 0.997, 6.096], [8.414, 3.972, 15.306], [6.157, 1.711, 14.827], [2.734, 1.699, 13.358], [6.921, 1.418, 17.168], [1.472, 0.886, 10.808], [9.912, 2.078, 6.209], [6.963, 6.157, 6.153], [8.094, 7.25, 10.629], [0.831, 4.557, 9.498], [3.625, 4.202, 6.254], [1.872, 6.428, 7.653], [3.302, 0.791, 14.69], [7.724, 8.361, 9.582], [1.996, 0.614, 12.34], [5.606, 4.926, 9.798], [8.774, 2.311, 15.471], [3.558, 1.579, 8.023], [3.666, 2.724, 5.564], [2.52, 8.816, 14.581], [5.016, 9.683, 9.616], [0.376, 5.931, 11.811], [4.324, 0.111, 5.949], [2.386, 6.914, 6.17], [5.187, 4.408, 6.622], [7.48, 7.823, 8.056], [9.672, 6.623, 15.728], [4.714, 9.126, 6.494], [2.556, 3.998, 7.478], [5.076, 9.571, 13.595], [7.481, 1.21, 15.628], [3.838, 9.697, 14.648], [2.663, 4.484, 11.459], [6.7, 4.818, 6.999], [1.29, 4.928, 7.889], [4.089, 2.368, 12.793], [8.864, 9.55, 9.501], [7.446, 5.263, 23.998], [2.196, 8.017, 22.238], [5.682, -0.02, 19.868], [2.187, 5.289, 22.046], [3.619, 6.066, 16.83], [4.188, 0.911, 18.866], [9.66, 4.961, 15.793], [5.7, 8.019, 22.226], [5.698, 0.044, 22.041], [7.446, 0.013, 23.994], [7.265, 4.131, 16.446], [3.943, 5.264, 23.992], [10.948, 9.137, 22.535], [9.194, 1.3, 23.631], [3.876, 4.084, 20.471], [9.194, 6.549, 23.628], [2.318, 0.069, 19.794], [9.539, 7.09, 19.14], [1.29, 2.77, 16.735], [5.696, 1.302, 23.625], [5.694, 2.768, 22.236], [7.598, 7.931, 18.448], [7.471, 3.98, 20.377], [10.945, 7.702, 24.063], [4.241, 6.454, 19.596], [9.069, 0.109, 19.85], [7.443, 7.704, 24.05], [5.587, 5.064, 19.94], [5.695, 6.554, 23.62], [9.175, 4.205, 18.397], [7.443, 2.454, 24.059], [9.438, 1.728, 18.684], [2.191, 2.765, 22.235], [10.943, 5.26, 23.998], [9.202, 8.014, 22.238], [10.936, 8.274, 18.218], [10.941, 3.884, 22.528], [10.942, 2.452, 24.056], [7.194, 6.404, 19.682], [10.93, 4.4, 20.37], [9.045, 5.399, 19.973], [3.942, 3.885, 22.528], [10.921, 9.621, 20.253], [3.949, 7.704, 24.049], [2.351, 4.638, 16.174], [10.949, 0.012, 24.007], [11.012, 3.106, 18.595], [3.941, 9.366, 20.399], [3.943, 2.453, 24.055], [3.948, 9.136, 22.524], [9.201, 0.038, 22.05], [5.697, 5.289, 22.042], [1.81, 7.272, 19.228], [2.194, 1.3, 23.627], [3.95, 0.012, 23.992], [1.866, 4.654, 18.243], [5.714, 3.901, 18.314], [7.549, 9.272, 20.384], [7.592, 2.874, 18.488], [7.446, 3.885, 22.53], [9.192, 2.761, 22.235], [2.192, 6.551, 23.627], [1.524, 1.82, 19.634], [2.31, 5.463, 14.403], [9.193, 5.288, 22.046], [2.416, 5.514, 19.936], [7.208, 1.324, 19.821], [6.048, 7.054, 17.211], [2.191, 0.042, 22.046], [9.648, 7.019, 14.156], [7.452, 9.137, 22.524], [5.489, 5.274, 16.402], [4.597, 1.602, 16.669], [8.538, 5.701, 12.173], [1.458, 7.236, 13.496], [4.308, 4.81, 13.028], [6.516, 8.319, 15.2], [9.14, 9.436, 18.221], [4.621, 9.548, 16.094], [4.091, 3.712, 15.828], [2.176, 6.801, 10.195], [3.926, 8.074, 17.976], [6.012, 9.214, 18.396], [11.002, 1.201, 15.399], [5.704, 6.103, 14.643], [0.555, 7.1, 16.512], [3.724, 6.928, 12.246], [8.432, 7.366, 16.491], [7.93, 4.268, 13.847], [1.972, 9.644, 18.021], [5.985, 1.039, 12.664]]}, "notes_on_the_results": {"known_limit": "Where our DFT code holds a lanthanide's 4f shell in the core, it uses pslibrary's PAW files with an added f projector. That projector was set by agreement with VASP, so a repeat in VASP isn't wholly independent. "}, "run_times": ["melt and quench of 2 cells with the learned potential PET-MAD, 64 runs (163 atoms): 2,333 to 4,987 s each on 4 vCPUs (AMD EPYC, Intel Xeon).", "r²SCAN relaxation in our DFT code, 128 runs (163 atoms): 156 to 1,598 s each on 16 vCPUs (AMD EPYC, Intel Xeon).", "HSE06 single point in our DFT code, 4 runs (163 atoms): 1,265 to 1,348 s each on 16 vCPUs (AMD EPYC, Intel Xeon)."]}